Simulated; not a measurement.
{"formula": "AlCrS3", "space_group": "Cmc2_1", "property": "phonon spectrum", "method": {"name": "harmonic phonons by finite displacements in r²SCAN+rVV10", "program": "The DFT code for the forces and phonopy 4.13 for the interpolation, with our own scripts for the force constants and sums", "known_error": "In our tests of r²SCAN on magnetic insulators, mostly with a U, the highest optical frequency at Γ, without any longitudinal shift, was typically 1% from the measured one and at worst 35% (17 crystals), and the entropy, which lacks the spins' part, up to 22% too low (4)."}, "notes": ["The force constants are from frozen waves at 6 distinct wavevectors, on a superlattice that is at least 7 Å across.", "The LO–TO splitting is from Born charges and ε∞ found by perturbation theory with PBEsol+U, on the crystal as relaxed in PBEsol+U, with a U of 2.8 eV on Cr, so the longitudinal modes and the highest frequency are less sure than the rest.", "The optical frequencies at Γ are without the shift of the longitudinal modes.", "The sums over the modes are given whether or not the crystal survives to each temperature, and leave out anharmonicity, thermal expansion and the spins' part.", "An instability between the calculated wavevectors could be missed, as could a weak one to a uniform strain.", "The Debye temperature is that of a Debye spectrum with the same mean frequency, and can lie far from the usual one, which rests on the sound waves.", "The dispersion's lines are in the reciprocal axes of the conventional cell, and run from Γ up to the wave that doubles the primitive cell. A point with * is interpolated, which is least sure for the lowest branches, and can make a real mode imaginary. At ζ = 0 the longitudinal modes have their shift for that direction. On a superlattice under 10 Å across, a low mode with * can be off by half or more, as one was in our test of HfVGe.", "Wavevectors q are in the reciprocal axes of the conventional cell. After ≡ comes the shortest equivalent one.", "The remaining notes are on the crystal's structure and ground state.", "Without a U, the gap in r²SCAN+rVV10 of a compound with moments on an open d shell can be several times too narrow.", "r²SCAN+rVV10 can choose the wrong magnetic order, or give one to a crystal that really has none."], "caution": "Some of these results are doubtful; see the notes after them.", "structure": {"cell": {"a": 3.596, "b": 18.402, "c": 5.832}, "sites": [["Al", "4a", 0, 0.1182, 0], ["Cr", "4a", 0, 0.3282, 0.0683], ["S", "4a", 0, 0.1111, 0.3778], ["S", "4a", 0, 0.2253, 0.8021], ["S", "4a", 0, 0.4324, 0.3334]], "relaxed_in": "r²SCAN+rVV10", "starting_structure": "a calculated one from the Alexandria database"}, "values": {"has_imaginary_modes": false, "highest_frequency_cm-1": 542, "optical_frequencies_at_gamma_cm-1": [83, 85, 106, 148, 154, 158, 160, 207, 215, 240, 251, 252, 278, 299, 304, 313, 315, 326, 329, 369, 375, 428, 436, 445, 445, 507, 508], "highest_longitudinal_frequency_at_gamma_cm-1": 542, "frequencies_at_zone_boundary_cm-1": {"q = (1, 0, 0) ≡ (0, 1, 0)": [20, 28, 48, 79, 82, 108, 142, 153, 158, 159, 208, 211, 245, 251, 251, 280, 299, 307, 314, 314, 326, 328, 372, 373, 437, 444, 445, 445, 507, 509], "q = (0, 0, 1/2)": [86, 86, 91, 91, 118, 118, 142, 142, 173, 173, 201, 201, 255, 255, 262, 262, 272, 272, 320, 320, 339, 339, 371, 371, 431, 431, 444, 444, 535, 535], "q = (1, 0, 1/2) ≡ (0, 1, 1/2)": [92, 92, 95, 95, 112, 112, 141, 141, 173, 173, 201, 201, 255, 255, 261, 261, 273, 273, 320, 320, 336, 336, 371, 371, 432, 432, 444, 444, 535, 535], "q = (1/2, 1/2, 1/2)": [131, 131, 147, 147, 151, 151, 178, 178, 189, 189, 221, 221, 241, 241, 285, 285, 298, 298, 306, 306, 318, 318, 382, 382, 428, 428, 456, 456, 497, 497], "q = (1/2, 1/2, 0)": [133, 135, 146, 150, 174, 176, 181, 184, 200, 205, 215, 216, 249, 251, 272, 274, 294, 294, 304, 304, 318, 318, 367, 368, 428, 428, 448, 454, 504, 504]}, "dispersion_cm-1": {"(ζ, 0, 0)": {"ζ = 0": [0, 0, 0, 83, 85, 106, 148, 156, 158, 160, 207, 215, 240, 251, 252, 278, 299, 304, 313, 315, 326, 344, 369, 375, 428, 436, 445, 471, 507, 508], "ζ = 1/2*": [133, 135, 147, 148, 174, 175, 182, 183, 200, 205, 215, 216, 249, 250, 273, 274, 294, 294, 304, 304, 318, 318, 367, 368, 428, 428, 448, 454, 504, 504], "ζ = 1": [20, 28, 48, 79, 82, 108, 142, 153, 158, 159, 208, 211, 245, 251, 251, 280, 299, 307, 314, 314, 326, 328, 372, 373, 437, 444, 445, 445, 507, 509]}, "(0, ζ, 0)": {"ζ = 0": [0, 0, 0, 83, 85, 106, 148, 154, 158, 162, 207, 215, 240, 251, 251, 280, 299, 304, 313, 315, 326, 329, 369, 376, 436, 440, 445, 445, 507, 508], "ζ = 1/2*": [14, 19, 33, 81, 83, 108, 145, 154, 159, 160, 207, 213, 243, 251, 251, 280, 299, 306, 314, 315, 326, 329, 370, 375, 436, 442, 445, 445, 507, 508], "ζ = 1": [20, 28, 48, 79, 82, 108, 142, 153, 158, 159, 208, 211, 245, 251, 251, 280, 299, 307, 314, 314, 326, 328, 372, 373, 437, 444, 445, 445, 507, 509]}, "(0, 0, ζ)": {"ζ = 0": [0, 0, 0, 83, 85, 106, 148, 154, 158, 160, 208, 215, 242, 251, 251, 278, 302, 304, 313, 326, 329, 334, 370, 375, 428, 436, 445, 445, 507, 542], "ζ = 1/4*": [43, 54, 90, 92, 111, 120, 141, 146, 150, 150, 204, 225, 248, 253, 253, 267, 290, 290, 315, 326, 331, 337, 372, 373, 428, 434, 444, 445, 520, 541], "ζ = 1/2": [86, 86, 91, 91, 118, 118, 142, 142, 173, 173, 201, 201, 255, 255, 262, 262, 272, 272, 320, 320, 339, 339, 371, 371, 431, 431, 444, 444, 535, 535]}}, "density_of_states": {"bin_width_cm-1": 40, "percent_of_modes": [0, 2, 7, 14, 10, 8, 13, 14, 7, 7, 7, 7, 5, 1]}, "mean_frequency_cm-1": 275, "mean_frequency_by_element_cm-1": {"Al": 335, "Cr": 229, "S": 271}, "debye_temperature_of_the_mean_frequency_K": 528, "widest_gap_cm-1": 36, "branch_groups": [{"branches": 22, "range_cm-1": [0, 344], "kinetic_energy_percent": {"S": 62, "Cr": 26, "Al": 12}}, {"branches": 2, "range_cm-1": [364, 382], "kinetic_energy_percent": {"S": 88}}, {"branches": 4, "range_cm-1": [418, 471], "kinetic_energy_percent": {"Al": 52, "S": 46}}, {"branches": 2, "range_cm-1": [497, 542], "kinetic_energy_percent": {"Al": 60, "S": 39}}], "zero_point_energy_meV_per_atom": 51.2, "vibrational_free_energy_meV_per_atom": {"50 K": 51, "100 K": 49, "200 K": 39, "298 K": 19, "600 K": -79, "1000 K": -268}, "vibrational_entropy_J_per_K_mol_atoms": {"50 K": 1.2, "100 K": 5.4, "200 K": 15.0, "298 K": 22.8, "600 K": 38.8, "1000 K": 51.2}, "isochoric_heat_capacity_J_per_K_mol_atoms": {"50 K": 3.0, "100 K": 9.6, "200 K": 17.9, "298 K": 21.2, "600 K": 23.9, "1000 K": 24.6}, "isochoric_specific_heat_at_298_K_J_per_g_K": 0.605, "mean_on_site_force_constant_N_per_m": {"Al": 217, "Cr": 184, "S": 162}, "rms_displacement_along_one_axis_at_298_K_Å": {"Al": 0.092, "Cr": 0.079, "S": 0.088}, "rms_displacement_along_one_axis_at_0_K_Å": {"Al": 0.052, "Cr": 0.042, "S": 0.05}, "rms_displacement_by_axis_at_298_K_Å": {"Al": {"a": 0.085, "b": 0.107, "c": 0.082}, "Cr": {"a": 0.075, "b": 0.085, "c": 0.077}, "S": {"a": 0.082, "b": 0.095, "c": 0.087}}}, "ground_state": {"method": "r²SCAN+rVV10", "program": "dft", "energy_above_hull_meV_per_atom": 13, "magnetic_order": "ferromagnetic"}, "notes_on_the_results": {"notes": ["The zone's boundary is listed only where a wave doubles the cell. The softest mode there has 54% of its kinetic energy on S, 30% on Cr and 15% on Al, and moves the atoms mostly along c.", "The displacements are rough, since they rest on long waves that slide layers, chains or molecules past one another.", "The forces are those of its calculated ferromagnetic order at 0 K.", "The remaining notes are on the crystal's structure and ground state.", "The crystal lies 13 meV per atom above another structure of this formula, one built by analogy with a form of GaCrSe₃, in space group Pnma."]}, "run_times": {"this_property": ["r²SCAN+rVV10 single point (10 atoms, 160 k-points, spin-polarised): 38 s on 4 vCPUs (AMD EPYC).", "r²SCAN+rVV10 single point, 80 runs (spin-polarised): from 12 s (10 atoms, 160 k-points) to 34 s (20 atoms, 80 k-points) on 16 vCPUs (AMD EPYC), summing to 29 min.", "PBEsol+U single point (10 atoms, 60 k-points, spin-polarised): 13 s on 4 vCPUs (AMD EPYC).", "PBEsol+U relaxation, 2 runs (10 atoms, spin-polarised): 12 s (240 k-points, 2 steps) and 14 s (135 k-points, 8 steps) on 16 vCPUs (AMD EPYC).", "PBEsol+U single point with band energies (10 atoms, 240 k-points, bands at 63 k-points, spin-polarised): 14 s on 16 vCPUs (AMD EPYC).", "PBEsol+U single point with band energies, 2 runs (10 atoms, 240 k-points, bands at 26 k-points, spin-polarised): 31 to 34 s each on 4 vCPUs (AMD EPYC).", "PBEsol+U DFPT permittivity and Born charges with their ground state (10 atoms, 120 k-points, further k-points of its own for the field's response, spin-polarised): 46 s on 16 vCPUs (AMD EPYC).", "phonopy, phonon spectrum and thermal properties from given force constants (10 atoms): 2 s on 4 vCPUs (Intel Xeon).", "phonopy, phonon density of states from given force constants (10 atoms): 2 s on 4 vCPUs (Intel Xeon).", "phonopy, phonon dispersion from given force constants (10 atoms): 1 s on 4 vCPUs (Intel Xeon).", "Together these used 8.3 vCPU-hours."]}}